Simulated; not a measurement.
{"formula": "Li3Nb6O11", "space_group": "P-3m1", "property": "electric field gradients and quadrupole couplings", "method": {"name": "r²SCAN", "program": "dft", "known_error": "In our tests on 74 crystals, none a known magnet or with a U, 83 quadrupole couplings lay typically 10% from the measured ones, but small ones can be far off, and in four salts with nearly degenerate d orbitals Fe's Mössbauer splittings were mostly 1.6 to 3 times too large."}, "notes": ["The gradients are for atoms at rest. Vzz is the tensor's principal value of largest size. A coupling is the size of eQVzz/h, for the isotope's tabulated quadrupole moment Q (Stone, IAEA, INDC(NDS)-0833, 2021). A site's number counts its element's sites in the structure's order.", "The gradients are those of the magnetic state, whose order, uneven filling of the orbitals or slight distortion can give a site a gradient or an asymmetry that the structure's symmetry forbids. Where it makes a site's atoms differ, the largest is given. An NQR line leaves out the hyperfine field of that order, which would split it.", "The remaining notes are on the crystal's structure and ground state.", "Without a U, r²SCAN can turn an insulating oxide or halide with moments into a metal.", "r²SCAN can give a metal moments that are too large, or that the real one lacks, and can choose the wrong order."], "caution": "Some of these results are doubtful; see the notes after them.", "structure": {"cell": {"a": 6.065, "c": 7.31}, "sites": [["Li", "1a", 0, 0, 0], ["Li", "2d", "1/3", "2/3", 0.0823], ["Nb", "6i", 0.1578, 0.8422, 0.6622], ["O", "2d", "1/3", "2/3", 0.8073], ["O", "3f", 0.5, 0, 0.5], ["O", "6i", 0.1554, 0.8446, 0.1836]], "relaxed_in": "r²SCAN", "starting_structure": "a calculated one from the Materials Project"}, "values": {"sites": {"Li1": {"Vzz_1e21_V_per_m2": 0.09, "asymmetry": 0.0, "isotope": "7Li", "quadrupole_coupling_size_MHz": 0.089, "highest_NQR_line_MHz": 0.045}, "Li2": {"Vzz_1e21_V_per_m2": -0.02}, "Nb": {"Vzz_1e21_V_per_m2": -4.81, "asymmetry": 0.1, "Vzz_axis": "at 86° to its shortest bond (to O)", "isotope": "93Nb", "quadrupole_coupling_size_MHz": 37.2, "highest_NQR_line_MHz": 6.2}, "O1": {"Vzz_1e21_V_per_m2": -1.34, "asymmetry": 0.0, "isotope": "17O", "quadrupole_coupling_size_MHz": 0.828, "highest_NQR_line_MHz": 0.248}, "O2": {"Vzz_1e21_V_per_m2": -3.23, "asymmetry": 0.23, "isotope": "17O", "quadrupole_coupling_size_MHz": 2.0, "highest_NQR_line_MHz": 0.594}, "O3": {"Vzz_1e21_V_per_m2": -0.44, "asymmetry": 0.6, "isotope": "17O", "quadrupole_coupling_size_MHz": 0.275, "highest_NQR_line_MHz": 0.078}}}, "ground_state": {"method": "r²SCAN", "program": "dft", "energy_above_hull_meV_per_atom": 121, "magnetic_order": "ferromagnetic", "kind_of_order_is_decided_in_this_method": false}, "notes_on_the_results": {"notes": ["Among the atoms of Nb, Vzz lies along 3 different directions.", "By Löwdin's projections, Nb's d orbitals hold 3.54 electrons, and dxy + dx²−y² − (dxz + dyz)/2 − dz² is −0.49, with z along the axis of Vzz. These counts move charge from anions to cations, so they compare only between sites with like neighbours, and to about 0.03 electron. A positive imbalance makes Vzz more positive, but uneven p orbitals, which aren't counted, often outweigh it.", "At Li1, Li2, O1, O2 and O3, a coarser mesh of k-points may change the gradient by up to a quarter, or by 0.04 × 10²¹ V/m² where it is small.", "At Li2 the asymmetry comes out as 0.00, and 7Li's coupling and highest NQR line as 0.015 and 0.008 MHz. Only Vzz is given as a value, and it shows only that the gradient is near zero, since in a metal so small a one may be mostly the k-mesh's noise.", "The remaining notes are on the crystal's structure and ground state.", "The magnetic order is undecided, since the lowest states are too close to rank with confidence."]}, "run_times": {"this_property": ["r²SCAN single point with electric field gradients, 2 runs (20 atoms, spin-polarised): 26 s (448 k-points) and 35 s (972 k-points) on 16 vCPUs (AMD EPYC).", "r²SCAN single point (20 atoms, 486 k-points, spin-polarised): 41 s on 16 vCPUs (AMD EPYC).", "Together these used 27 vCPU-minutes."]}}